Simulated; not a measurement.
{"formula": "Ba2Pd6AuBi", "space_group": "R-3", "property": "orbital make-up of the electronic states", "method": {"name": "r²SCAN, with Löwdin's projections of the states", "program": "our DFT code", "known_error": "In our tests on 61 crystals, our DFT code and VASP agreed within 0.05 eV on a centre and 1 point on a share nine times in ten, but another choice of orbitals often changes a share by 10 to 60% of itself, and typically moves a centre by 0.1 eV, or by 0.3 for an early metal's d and 0.7 for a metal's p."}, "notes": ["Our DFT code projects the states on free atoms' orbitals, made orthogonal by Löwdin's method, and our own script averages over energy, so counts and shares are approximate.", "A shell's centre is the mean energy of the middle 80% of its filled states, over all its element's atoms, and its marks are the means around their 10% and 90% points. Its count includes its share of the bonds, so a formally empty shell has one too.", "Energies are from the Fermi level, and states are counted down to −12 eV, or −17 for Ba 5p, Bi 6s and Bi 6p. A shell may have gaps between its marks, so its centre is a mean and needn't be a level. Weight in a distant band can pull a mark far out, and the centre too.", "Densities of states are of both spins, and are converged to about 5%, except beside narrow peaks and in dips. Those at the Fermi level are averaged over about 0.1 eV, so beside a steep edge they take in its tail.", "The rest of the states lies in shells that aren't named, such as most elements' outer s, or in no orbital, as between the atoms. Most metals' empty p shells aren't projected on, so their neighbours' counts and shares take in part of that weight.", "The empty d shell of Ba is projected on for the shares, and not for the counts.", "The d shell of Ba is wide enough to take in part of the neighbours' states, so its weight at the Fermi level can be too high.", "These states are calculated without spin–orbit coupling, which would split Au 5d, Ba 5p and Bi 6p."], "values": {"filled_shells": {"Ba 5p": {"electrons_per_atom": 6.0, "centre_eV": -13.96, "lower_mark_eV": -14.1, "upper_mark_eV": -13.7}, "Pd 4d": {"electrons_per_atom": 9.5, "centre_eV": -2.59, "lower_mark_eV": -4.3, "upper_mark_eV": -1.1}, "Au 5d": {"electrons_per_atom": 9.7, "centre_eV": -4.6, "lower_mark_eV": -5.5, "upper_mark_eV": -2.2}, "Bi 6s": {"electrons_per_atom": 1.7, "centre_eV": -11.73, "lower_mark_eV": -11.8, "upper_mark_eV": -6.6}, "Bi 6p": {"electrons_per_atom": 3.4, "centre_eV": -3.51, "lower_mark_eV": -5.4, "upper_mark_eV": -0.6}}, "states_at_the_fermi_level_per_eV_per_atom": 0.26, "mean_states_per_eV_per_atom_in_ranges_from_the_fermi_level": {"−1.5 to 0 eV": 0.79, "−0.3 to 0 eV": 0.37, "0 to 0.3 eV": 0.53, "0 to 1.5 eV": 0.42}, "shares_at_the_fermi_level_percent": {"Pd 4d": 48, "Bi 6p": 18, "Ba 5d": 13, "Au 5d": 3, "Bi 6s": 2, "the rest": 16}, "states_at_the_fermi_level_per_eV_per_atom_of_its_element": {"Ba 5d": 0.17, "Pd 4d": 0.2, "Au 5d": 0.072, "Bi 6s": 0.043, "Bi 6p": 0.46}}, "structure": {"cell": {"a": 7.08, "c": 16.123}, "sites": [["Ba", "6c", 0, 0, 0.1972], ["Pd", "18f", 0.0414, 0.2504, 0.6334], ["Au", "3a", 0, 0, 0], ["Bi", "3b", 0, 0, 0.5]], "relaxed_in": "r²SCAN", "starting_structure": "a calculated one from the Alexandria database"}, "ground_state": {"method": "r²SCAN", "program": "our DFT code", "energy_above_hull_meV_per_atom": 78, "magnetic_order": "none"}, "notes_on_the_results": {"notes": ["Within 1.5 eV of the Fermi level the density of states, per eV and atom and averaged over about 0.1 eV, is highest (1.52) at the lower end of that range. Within 1.5 eV of the Fermi level it is lowest (0.23) at −0.05 eV."]}, "run_times": {"this_property": ["Our DFT code, r²SCAN single point with density of states, 2 runs (10 atoms, 6×6×6 k-mesh, 12×12×12 k-mesh for the density of states): 44 to 67 s each on 16 vCPUs.", "Of these, the runs added for the analysis of the shells (methods run: r²SCAN) used 18 vCPU-minutes.", "Of these, the runs added for the analysis of the Fermi level (methods run: r²SCAN) used 12 vCPU-minutes.", "A calculation may also rest on runs that weren't added for it."]}}